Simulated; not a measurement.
{"material": "amorphous SiO₂/largely crystalline HfO₂ with an oxide layer of 75% Mo and 25% Pa", "family": "dipole layers between amorphous silica and largely crystalline hafnia", "design": {"dopant": "Pa", "codopant": "Mo", "share": 75}, "added_cations_1e14_per_cm2": {"Mo": 5.44, "Pa": 1.81}, "method": "Learned potentials made this structure. NEP89 quenched the two films, and PET-MAD relaxed them, and then, with every mass set to 25 u, melted the middle of the stack at 5000 K, held it at 3200 K for 4.5 ps, cooled it to 1400 K in 9 ps and then to 100 K, and relaxed it. r²SCAN at 500 eV (PAW, Γ point, dipole correction) then relaxed it for up to 12 steps, towards 0.12 eV/Å. Atoms tagged 0 stayed where the potentials put them, and those tagged 2 moved as one body. The undoped stacks' and crystalline oxides' values were calculated beforehand in the DFT code, with the same PAW files. A threshold shift is the vacuum step of a blank, which is the same stack with a layer of HfO₂, less this stack's.", "check_against_measurements": "This method missed its check: for six elements, differences between mean shifts were 0.32 V off, where 0.25 was allowed and predicting no change gives 0.44. That supports a large change's direction, and not its size. The other quantities are unchecked. No measured shift was compared for Mo. No measured shift was compared for Pa.", "limits": "There is no silicon channel, gate metal or fixed charge, and the layer was put at the interface by hand. The potentials have no explicit long-range electrostatics. PET-MAD's energies favour large dipoles more than r²SCAN's do, so it probably exaggerates differences between layers. The slab's free faces can set its gap. The melt's height is fixed by an assumed volume for each oxide, which the added thickness mostly repeats.", "note": "This is one small glass. Its step scatters from glass to glass by 0.6 to 1.2 V, depending on the layer, so only the mean of many is a prediction. A state's shares are as the DFT code divides it among the atoms, and another division would give other shares.", "zero_of_the_shifts": "The blank only adds HfO₂ to HfO₂, which should shift nothing, yet its vacuum step lies 0.26 ± 0.05 V from that of the stack with no layer, for an unknown cause. So the zero of these shifts is unsure by about that much, and those from the blank were mostly more negative than the measured ones. This layer's mean shift is negative from the blank and positive from the stack with no layer, so the calculation doesn't show which way it moves a threshold.", "threshold_shift_of_all_cells_V": {"mean": -0.238, "standard_error": 0.08, "cells": 124, "mean_from_the_stack_with_no_layer": 0.026}, "r2SCAN": {"vacuum_step_hafnia_less_silica_eV": -0.768, "slab_gap_eV": 2.5, "highest_filled_state_shares": {"O": 0.95, "Si": 0.0, "Hf": 0.05, "Pa": 0.0, "Mo": 0.0}, "lowest_empty_state_shares": {"O": 0.35, "Si": 0.01, "Hf": 0.05, "Pa": 0.11, "Mo": 0.49}, "threshold_shift_V": -0.201, "largest_force_left_eV_per_angstrom": 0.114, "dopants": {"Mo": {"effective_coordination_number": 3.93, "oxygen_bond_angstrom": 1.787, "share_of_its_oxygens_on_Si": 0.16, "share_of_its_oxygens_on_Hf": 0.48}, "Pa": {"effective_coordination_number": 6.01, "oxygen_bond_angstrom": 2.221, "share_of_its_oxygens_on_Si": 0.08, "share_of_its_oxygens_on_Hf": 0.77}}, "Si_O_Si_bridges": 44, "oxygens_on_one_Si": 8, "O_O_bonds": 0}, "structure_from_the_learned_potentials": {"cell_angstrom": [10.5, 10.5, 31.0], "elements": "O O O Si O O Si O O Si Si Si O O Si Si O Si O Si O Si Si Si O O Si O Si O O O Si Si O O Si O O Si O O Si O O O O O O O O O O Si O Si Si O O Si O O O O O O O O Si O O O O Hf Hf O O O O O O O O Hf Hf O O Hf O O O Hf O O O O Hf Hf O O O O Hf O Hf O O O Hf O Hf Hf O O O O O Hf Hf Hf O O O Hf Hf O O Hf O Hf O O O Hf O Hf O O O O Hf O Hf O Pa O Mo O Pa O O O Mo O O O O Mo O Mo Mo O O O O O O O O O O Mo O O O", "tags": "0110111100111100010000100000110111010111101111010000110011100111100010102121122122212112121111111122221112222122121112211221221112222211211222111111111111111111111111111111111", "positions_angstrom": [[9.99, 1.163, 5.594], [7.224, 1.696, 10.922], [4.173, 9.186, 12.57], [6.334, 0.602, 7.384], [10.278, 8.321, 9.587], [7.676, 5.79, 12.945], [7.141, 2.976, 14.886], [2.088, 0.012, 11.407], [8.33, 4.993, 8.086], [7.31, 4.896, 9.35], [1.273, 2.671, 8.926], [3.551, 7.759, 9.385], [8.832, 10.226, 10.491], [0.664, 2.968, 10.393], [10.016, 8.405, 7.974], [2.273, 7.023, 7.204], [2.165, 5.665, 6.306], [7.358, 6.787, 11.667], [5.89, 4.426, 8.67], [10.462, 2.546, 6.383], [2.137, 4.033, 8.375], [7.879, 7.685, 6.16], [4.264, 2.731, 12.525], [8.198, 4.75, 6.47], [9.816, 9.944, 7.474], [5.176, 10.099, 6.832], [4.969, 8.501, 7.054], [7.59, 0.715, 6.365], [7.077, 3.076, 11.721], [7.089, 6.296, 10.141], [8.616, 7.689, 7.598], [5.492, 3.492, 11.763], [9.578, 8.88, 10.944], [1.056, 10.467, 12.636], [2.608, 6.528, 8.729], [7.838, 4.02, 10.63], [9.007, 10.452, 6.149], [0.016, 9.323, 12.191], [3.987, 3.48, 13.909], [7.324, 0.221, 10.329], [4.315, 0.329, 10.317], [3.49, 7.952, 6.609], [4.432, 7.601, 12.308], [5.376, 8.228, 20.743], [2.202, 1.318, 9.037], [4.741, 1.194, 12.738], [8.546, 9.016, 5.397], [0.796, 4.154, 12.718], [6.987, 0.029, 8.749], [0.841, 7.789, 7.253], [8.214, 6.169, 5.627], [1.482, 3.083, 6.022], [3.789, 7.252, 10.869], [4.903, 10.401, 11.787], [6.249, 7.796, 6.316], [5.566, 3.624, 7.271], [1.242, 2.82, 11.892], [6.015, 7.458, 12.205], [2.856, 2.767, 11.715], [2.477, 4.132, 6.79], [10.492, 2.224, 7.966], [7.606, 2.994, 13.29], [6.383, 9.901, 11.365], [2.638, 9.129, 9.267], [3.78, 6.625, 13.387], [5.664, 2.043, 7.584], [4.088, 3.887, 6.643], [4.992, 8.235, 8.643], [2.762, 0.1, 9.94], [6.736, 4.058, 6.223], [9.238, 0.555, 19.211], [9.41, 3.754, 6.04], [3.649, 0.468, 23.589], [8.57, 0.5, 21.336], [2.237, 5.725, 24.074], [2.814, 2.289, 19.469], [2.393, 8.998, 21.951], [8.858, 2.227, 25.554], [8.859, 9.222, 25.555], [4.221, 5.241, 16.744], [1.122, 0.476, 23.789], [6.373, 3.977, 23.789], [0.8, 9.226, 25.601], [3.032, 6.423, 17.892], [10.153, 0.475, 25.181], [5.888, 6.666, 15.029], [4.768, 1.444, 17.494], [2.238, 9.225, 24.075], [6.493, 3.678, 18.347], [8.858, 5.727, 25.556], [3.98, 0.217, 20.55], [9.684, 3.598, 21.621], [7.936, 2.326, 22.033], [2.444, 7.92, 16.522], [10.09, 5.804, 21.657], [8.525, 3.839, 20.007], [1.015, 5.969, 20.228], [6.558, 4.696, 20.6], [8.901, 7.47, 23.597], [3.608, 9.223, 25.547], [8.901, 0.471, 23.598], [0.799, 2.226, 25.602], [10.164, 9.284, 18.983], [7.543, 5.899, 21.876], [4.231, 5.234, 14.719], [6.374, 0.478, 23.789], [3.648, 3.972, 23.591], [1.12, 3.975, 23.786], [4.901, 7.475, 25.176], [1.209, 5.419, 18.125], [7.489, 9.226, 24.082], [2.236, 2.226, 24.074], [5.127, 3.121, 20.773], [6.047, 2.226, 25.602], [7.9, 8.444, 19.407], [3.182, 4.782, 19.31], [0.992, 3.967, 20.516], [4.9, 0.474, 25.175], [10.153, 3.975, 25.18], [6.209, 5.407, 17.327], [2.484, 2.28, 22.026], [1.123, 7.475, 23.788], [6.374, 7.477, 23.791], [3.34, 3.991, 21.233], [4.901, 3.975, 25.175], [6.048, 5.725, 25.603], [0.001, 9.227, 16.81], [8.895, 7.532, 21.425], [4.8, 5.598, 21.33], [7.488, 2.226, 24.081], [3.606, 2.224, 25.545], [3.608, 5.727, 25.546], [0.801, 5.724, 25.601], [10.153, 7.474, 25.18], [0.109, 2.769, 18.202], [3.671, 7.38, 21.508], [3.65, 7.471, 23.59], [5.644, 9.728, 18.483], [7.698, 9.216, 21.986], [8.898, 3.974, 23.598], [7.488, 5.726, 24.083], [6.048, 9.228, 25.602], [4.973, 1.509, 19.543], [2.342, 5.815, 21.896], [8.274, 2.296, 18.272], [1.528, 10.023, 14.175], [1.749, 3.447, 18.41], [10.02, 9.407, 21.082], [1.918, 0.46, 21.006], [7.495, 0.389, 17.051], [10.149, 7.345, 19.643], [6.256, 4.288, 15.285], [6.135, 8.208, 19.159], [9.499, 5.353, 14.74], [10.358, 1.656, 21.425], [7.91, 6.12, 16.596], [5.058, 7.221, 17.933], [5.844, 0.488, 16.396], [5.191, 9.567, 15.759], [1.165, 8.751, 15.546], [7.669, 6.477, 14.765], [2.496, 3.155, 16.942], [2.649, 7.309, 19.704], [8.205, 8.046, 14.579], [0.45, 7.539, 14.663], [6.962, 1.268, 19.819], [0.615, 1.538, 12.701], [1.434, 10.051, 19.192], [6.714, 6.109, 19.231], [8.206, 2.83, 16.121], [6.174, 1.633, 14.993], [0.563, 4.548, 14.523], [0.413, 3.056, 15.261], [8.611, 7.78, 11.574], [2.096, 5.298, 15.114]]}, "structure_after_r2SCAN": {"cell_angstrom": [10.5, 10.5, 31.0], "elements": "O O O Si O O Si O O Si Si Si O O Si Si O Si O Si O Si Si Si O O Si O Si O O O Si Si O O Si O O Si O O Si O O O O O O O O O O Si O Si Si O O Si O O O O O O O O Si O O O O Hf Hf O O O O O O O O Hf Hf O O Hf O O O Hf O O O O Hf Hf O O O O Hf O Hf O O O Hf O Hf Hf O O O O O Hf Hf Hf O O O Hf Hf O O Hf O Hf O O O Hf O Hf O O O O Hf O Hf O Pa O Mo O Pa O O O Mo O O O O Mo O Mo Mo O O O O O O O O O O Mo O O O", "tags": "0110111100111100010000100000110111010111101111010000110011100111100010102121122122212112121111111122221112222122121112211221221112222211211222111111111111111111111111111111111", "positions_angstrom": [[9.99, 1.163, 5.594], [7.115, 1.781, 10.794], [4.216, 9.257, 12.539], [6.334, 0.602, 7.384], [10.288, 8.395, 9.583], [7.793, 5.886, 12.816], [7.263, 3.012, 14.726], [2.117, 0.048, 11.324], [8.33, 4.993, 8.086], [7.31, 4.896, 9.35], [1.284, 2.674, 8.899], [3.539, 7.78, 9.367], [8.884, 10.392, 10.47], [0.663, 2.989, 10.351], [10.016, 8.405, 7.974], [2.273, 7.023, 7.204], [2.165, 5.665, 6.306], [7.382, 6.884, 11.578], [5.89, 4.426, 8.67], [10.462, 2.546, 6.383], [2.137, 4.033, 8.375], [7.879, 7.685, 6.16], [4.299, 2.803, 12.436], [8.198, 4.75, 6.47], [9.816, 9.944, 7.474], [5.176, 10.099, 6.832], [4.969, 8.501, 7.054], [7.59, 0.715, 6.365], [7.117, 3.129, 11.651], [7.1, 6.32, 10.089], [8.616, 7.689, 7.598], [5.556, 3.616, 11.771], [9.592, 9.018, 10.912], [1.108, 10.568, 12.563], [2.608, 6.528, 8.729], [7.917, 4.053, 10.591], [9.007, 10.452, 6.149], [0.023, 9.446, 12.171], [3.941, 3.52, 13.814], [7.346, 0.29, 10.302], [4.357, 0.316, 10.246], [3.49, 7.952, 6.609], [4.446, 7.672, 12.276], [5.625, 8.375, 20.488], [2.235, 1.34, 8.975], [4.775, 1.271, 12.636], [8.546, 9.016, 5.397], [0.99, 4.28, 12.607], [6.987, 0.029, 8.749], [0.841, 7.789, 7.253], [8.214, 6.169, 5.627], [1.482, 3.083, 6.022], [3.75, 7.32, 10.866], [4.947, 10.452, 11.733], [6.249, 7.796, 6.316], [5.566, 3.624, 7.271], [1.336, 2.905, 11.808], [6.018, 7.484, 12.13], [2.938, 2.819, 11.546], [2.477, 4.132, 6.79], [10.492, 2.224, 7.966], [7.757, 3.034, 13.151], [6.444, 9.964, 11.366], [2.644, 9.154, 9.194], [3.832, 6.708, 13.376], [5.664, 2.043, 7.584], [4.088, 3.887, 6.643], [4.992, 8.235, 8.643], [2.801, 0.12, 9.867], [6.736, 4.058, 6.223], [9.44, 0.705, 18.982], [9.41, 3.754, 6.04], [3.896, 0.642, 23.324], [8.796, 0.671, 21.094], [2.484, 5.898, 23.809], [3.016, 2.439, 19.235], [2.64, 9.179, 21.68], [9.105, 2.4, 25.289], [9.107, 9.396, 25.29], [4.388, 5.308, 16.601], [1.369, 0.649, 23.524], [6.62, 4.15, 23.524], [1.047, 9.4, 25.336], [3.226, 6.566, 17.668], [10.4, 0.648, 24.916], [6.06, 6.68, 14.927], [4.944, 1.507, 17.247], [2.485, 9.398, 23.809], [6.674, 3.764, 18.15], [9.106, 5.9, 25.291], [4.197, 0.383, 20.274], [9.906, 3.768, 21.37], [8.154, 2.513, 21.763], [2.64, 8.072, 16.317], [10.322, 5.953, 21.429], [8.753, 3.986, 19.739], [1.237, 6.12, 20.002], [6.773, 4.825, 20.373], [9.148, 7.643, 23.332], [3.855, 9.396, 25.282], [9.148, 0.644, 23.333], [1.046, 2.4, 25.337], [10.361, 9.437, 18.749], [7.78, 6.056, 21.61], [4.359, 5.257, 14.602], [6.621, 0.651, 23.524], [3.895, 4.146, 23.326], [1.367, 4.148, 23.521], [5.148, 7.648, 24.911], [1.408, 5.55, 17.9], [7.736, 9.4, 23.817], [2.483, 2.4, 23.808], [5.339, 3.268, 20.539], [6.294, 2.399, 25.337], [8.125, 8.563, 19.125], [3.374, 4.922, 19.084], [1.201, 4.121, 20.266], [5.148, 0.648, 24.909], [10.4, 4.148, 24.915], [6.383, 5.482, 17.12], [2.707, 2.438, 21.759], [1.37, 7.648, 23.523], [6.621, 7.65, 23.526], [3.575, 4.149, 21.001], [5.148, 4.148, 24.91], [6.295, 5.898, 25.338], [0.112, 9.276, 16.609], [9.127, 7.689, 21.181], [5.031, 5.756, 21.072], [7.735, 2.4, 23.816], [3.853, 2.397, 25.279], [3.855, 5.9, 25.281], [1.048, 5.898, 25.336], [10.4, 7.648, 24.915], [0.269, 2.926, 17.993], [3.905, 7.554, 21.251], [3.897, 7.644, 23.324], [5.889, 9.849, 18.215], [7.937, 9.376, 21.717], [9.145, 4.147, 23.333], [7.736, 5.899, 23.818], [6.295, 9.401, 25.337], [5.206, 1.669, 19.279], [2.575, 5.99, 21.643], [8.518, 2.438, 18.054], [1.661, 10.142, 14.066], [1.935, 3.594, 18.196], [10.262, 9.586, 20.835], [2.145, 0.621, 20.762], [7.75, 0.554, 16.864], [10.387, 7.508, 19.426], [6.328, 4.288, 15.094], [6.358, 8.316, 18.9], [9.645, 5.471, 14.543], [10.581, 1.831, 21.158], [8.119, 6.12, 16.42], [5.261, 7.343, 17.691], [6.078, 0.508, 16.238], [5.535, 9.559, 15.554], [1.314, 8.832, 15.372], [7.847, 6.56, 14.624], [2.668, 3.266, 16.727], [2.869, 7.455, 19.456], [8.361, 8.146, 14.488], [0.67, 7.593, 14.462], [7.184, 1.427, 19.577], [0.715, 1.646, 12.647], [1.617, 10.251, 18.934], [6.913, 6.228, 18.987], [8.36, 2.955, 15.924], [6.36, 1.638, 14.806], [0.724, 4.676, 14.402], [0.552, 3.173, 15.112], [8.56, 7.955, 11.483], [2.23, 5.409, 15.061]]}, "run_times": ["melt and quench of 2 cells with the learned potential PET-MAD, 64 runs (175 atoms): 2,319 to 5,600 s each on 4 vCPUs (AMD EPYC, Intel Xeon).", "r²SCAN relaxation, 127 runs (175 atoms): 278 to 2,631 s each on 16 vCPUs (AMD EPYC, Intel Xeon).", "HSE06 single point, 4 runs (175 atoms): 526 to 1,227 s each on 16 vCPUs (AMD EPYC, Intel Xeon)."]}